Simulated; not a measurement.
{"formula": "Y3Ir2Al9", "space_group": "Immm", "property": "plasma frequency and Fermi velocity", "method": {"name": "r²SCAN", "program": "The DFT code and BoltzTraP2 26.3.1", "known_error": "In our tests on 28 metals, its plasma frequencies missed the measured ones by 13% in the median and were mostly too high, most of all in the magnets Fe and FeSn, at 1.7 and 2.6 times the measured."}, "notes": ["BoltzTraP2 interpolated the bands from 356 irreducible k-points. The sums over the Fermi surface are at 300 K, without spin–orbit coupling. The plasma frequency is Drude's, unscreened. All electrons are taken to have one mean free path λ, which isn't calculated. Correlations that make electrons heavier are left out."], "values": {"plasma_frequency_eV": 2.81, "rms_fermi_velocity_1e5_m_per_s": 4.88, "resistivity_times_mean_free_path_1e-16_ohm_m2": 33.2, "lowest_plasma_frequency_eV": 2.6, "highest_plasma_frequency_eV": 3.18, "resistivity_times_mean_free_path_along_best_axis_1e-16_ohm_m2": 29.9, "resistivity_times_mean_free_path_along_worst_axis_1e-16_ohm_m2": 39.2}, "structure": {"cell": {"a": 4.283, "b": 9.643, "c": 12.315}, "sites": [["Y", "2a", 0, 0, 0], ["Y", "4i", 0, 0, 0.295], ["Ir", "4h", 0, 0.1784, 0.5], ["Al", "2d", 0.5, 0, 0.5], ["Al", "8l", 0, 0.2841, 0.1287], ["Al", "8l", 0, 0.3611, 0.3499]], "relaxed_in": "r²SCAN", "starting_structure": "a calculated one from the Alexandria database"}, "ground_state": {"method": "r²SCAN", "program": "dft", "energy_above_hull_meV_per_atom": 98, "magnetic_order": "none"}, "notes_on_the_results": {"notes": ["The plasma frequency is 3.18 eV along a, 2.61 along b and 2.60 along c, with a root mean square of 2.81. On their own k-mesh, these sums have 0.23 states per eV and atom at the Fermi level.", "The resistivity times λ is 29.9 × 10⁻¹⁶ Ω m² along a, 31.8 along b and 39.2 along c, with a harmonic mean of 33.2."]}, "run_times": {"this_property": ["r²SCAN single point with band energies, 5 runs (14 atoms, 192 k-points): from 6 s (bands at 54 k-points) to 22 s (bands at 320 k-points) on 16 vCPUs, summing to 72 s.", "BoltzTraP2, band interpolation and Boltzmann transport, 3 runs (14 atoms, 5 bands): from 3 s (54 irreducible k-points) to 3 s (356 irreducible k-points) on 4 vCPUs (AMD EPYC), summing to 9 s.", "Together these used 20 vCPU-minutes."]}}